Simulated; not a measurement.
{"formula": "K2NiFe(CN)6", "space_group": "Fm-3m", "property": "Bader charges", "method": {"name": "r²SCAN, with Bader's analysis of the density", "program": "our DFT code", "known_error": "In our tests on over 100 crystals, our DFT code's and VASP's mean charges of an element differed by 0.01 e in the median, and by about 0.3 e at most, in perchlorates, where our DFT code's match a calculation with all the electrons."}, "notes": ["A Bader charge is not an oxidation state: in a salt it's usually smaller, and in an alloy it also counts how the atoms share the space.", "Our own script averages the atoms' charges, and gives any maximum of the density on a bond between two like atoms of a non-metal or metalloid to those atoms.", "The remaining notes are on the crystal's structure and ground state.", "r²SCAN can choose the wrong magnetic order, or give one to a crystal that really has none."], "caution": "The crystal's structure or ground state is in some doubt; see the notes after the results.", "values": {"mean_charges_e": {"K": 0.93, "Ni": 1.4, "Fe": 1.04, "C": 0.81, "N": -1.53}, "mean_basin_volumes_Å3": {"K": 25.8, "Ni": 8.3, "Fe": 7.8, "C": 10.8, "N": 20.8}}, "structure": {"cell": {"a": 10.159}, "sites": [["K", "8c", 0.25, 0.25, 0.25], ["Ni", "4a", 0, 0, 0], ["Fe", "4b", 0.5, 0.5, 0.5], ["C", "24e", 0.3156, 0, 0], ["N", "24e", 0.2007, 0, 0]], "relaxed_in": "r²SCAN", "starting_structure": "a calculated one from the Materials Project"}, "ground_state": {"method": "r²SCAN", "program": "our DFT code", "energy_above_hull_meV_per_atom": 87, "magnetic_order": "ferromagnetic", "kind_of_order_is_decided_in_this_method": false}, "notes_on_the_results": {"notes": ["The remaining notes are on the crystal's structure and ground state.", "The magnetic order is undecided, since the lowest states are too close to rank with confidence. The spins lie 7.2 Å or more apart and hardly couple, so they would be paramagnetic at all but the lowest temperatures.", "The gap depends on the order: in r²SCAN and on the same k-points, another state, with opposed spins and no net moment, has a gap that is 0.09 eV wider.", "Without a U, the gap in r²SCAN of a compound with moments on an open d shell can be several times too narrow."]}, "run_times": {"this_property": ["Our DFT code, r²SCAN single point with Bader charges (16 atoms, 6×6×6 k-mesh, spin-polarised): 53 s on 4 vCPUs (AMD EPYC)."]}}